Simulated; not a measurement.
{"formula": "Na2Ra2UO2S4", "space_group": "P-1", "property": "relaxed structure and formation energy", "method": {"name": "r²SCAN", "program": "dft", "known_error": "On compounds of Pa to Cm in our tests, with or without rVV10, it missed over 50 measured formation enthalpies by 0.07 to 0.08 eV per atom and 147 volumes by 2.2% on average."}, "notes": ["DFT took every step of the relaxation. No distortion of lower symmetry was looked for, except any that an order of spins or orbitals brings, so the crystal may be unstable against one.", "The values with spin–orbit coupling rest on a further run, with no atom moved. All the others leave it out. With Pa to Cm we haven't tested the coupling's effect on the formation energy against measurement, and it can differ much between functionals and between programs.", "The hull is built from a list of measured and predicted phases of these elements, in the same method. Most of those were relaxed by a learned potential and then loosely by DFT, which in a few left the potential's cell as it was.", "In our tests the cohesive energies of Th to Cm missed by up to 1 eV per atom.", "A label such as S1 counts that element's sites, in the structure's order.", "Our list of phases has no other structure of this formula, so none was compared.", "Nearly all the compounds of Ra from which the hull is built are copies of like elements' compounds, so a missing competing phase is likelier than usual.", "Radium and uranium have no stable isotopes, so this crystal is radioactive.", "The gap in r²SCAN is typically 20 to 30% too narrow, by our tests."], "structure": {"cell": {"a": 6.597, "b": 6.73, "c": 6.824, "alpha": 81.03, "beta": 67.33, "gamma": 74.58}, "sites": [["Na", "2i", 0.1049, 0.4098, 0.2135], ["Ra", "2i", 0.4165, 0.8059, 0.3199], ["U", "1a", 0, 0, 0], ["O", "2i", 0.224, 0.0914, 0.0492], ["S", "2i", 0.107, 0.2014, 0.6162], ["S", "2i", 0.3079, 0.6646, 0.8322]], "relaxed_in": "r²SCAN", "before_relaxation": {"source": "a guess, made by putting other elements into another crystal's structure, with its cell estimated from like compounds, by learned potentials and a fit to DFT's volumes", "space_group": "P-1", "cell": {"a": 6.473, "b": 6.813, "c": 6.892, "alpha": 81, "beta": 67.01, "gamma": 72.44}, "sites": [["Na", "2i", 0.1294, 0.4038, 0.2127], ["Ra", "2i", 0.4207, 0.8097, 0.324], ["U", "1a", 0, 0, 0], ["O", "2i", 0.2364, 0.0838, 0.0435], ["S", "2i", 0.0988, 0.1987, 0.6186], ["S", "2i", 0.3215, 0.6564, 0.8186]]}}, "values": {"formation_energy_eV_per_atom": -2.274, "energy_above_hull_meV_per_atom": 0, "cohesive_energy_eV_per_atom": 4.82, "band_gap_eV": 1.44, "gap_is_direct": false, "least_direct_gap_eV": 1.46, "density_g_per_cm3": 5.53, "volume_Å3_per_atom": 24.46, "magnetic_order": "none", "formation_energy_with_spin_orbit_eV_per_atom": -2.291, "band_gap_with_spin_orbit_eV": 1.36, "least_direct_gap_with_spin_orbit_eV": 1.36, "dimensions_of_bonding": 3, "is_polar": false, "nearest_neighbours_Å": {"U–O": 1.9, "Na–O": 2.38, "U–S": 2.67, "Ra–O": 2.85}, "neighbours": {"Na": "1 O at 2.38 Å and 4 S at 2.81 to 3.03 Å", "Ra": "2 O at 2.85 and 2.86 Å (72° apart) and 5 S (1 at 3.30, 1 at 3.31 and 3 at 3.32 Å) [1 more S at 3.96 Å]", "U": "2 O at 1.90 Å (180° apart) and 4 S (2 at 2.67 and 2 at 2.68 Å) [UO₂S₄ octahedron, uneven bonds]", "O": "1 U at 1.90 Å, 1 Na at 2.38 Å and 2 Ra at 2.85 and 2.86 Å", "S1": "1 U at 2.68 Å, 2 Na at 2.81 and 2.89 Å and 3 Ra (1 at 3.31 and 2 at 3.32 Å)", "S2": "1 U at 2.67 Å, 2 Na at 2.94 and 3.03 Å and 2 Ra at 3.30 and 3.32 Å"}, "shortest_distances_of_other_pairs_Å": {"Na–Na": 3.61, "Na–U": 3.64, "Na–Ra": 3.96, "Ra–U": 3.98}, "lowest_mixture_of_other_formulas": [{"formula": "Na3US4", "space_group": "P2/c", "share_of_atoms": 0.364, "formation_energy_eV_per_atom": -1.597, "structure_is_from": "Alexandria"}, {"formula": "RaS", "space_group": "Fm-3m", "share_of_atoms": 0.341, "formation_energy_eV_per_atom": -2.269, "structure_is_by_analogy": true}, {"formula": "NaUO3", "space_group": "Pnma", "share_of_atoms": 0.227, "formation_energy_eV_per_atom": -3.14, "structure_is_from": "the Materials Project"}, {"formula": "RaSO4", "space_group": "Pnma", "share_of_atoms": 0.068, "formation_energy_eV_per_atom": -2.415, "structure_is_by_analogy": true}], "energy_above_that_mixture_meV_per_atom": -41}, "notes_on_the_results": {"notes": ["Through its 1 O and 4 S, Na shares edges with 2 Na, 4 Ra and 2 U, and corners with 4 Ra and 1 U. Through its 2 O and 5 S, Ra shares edges with 4 Na, 4 Ra and 3 U, and corners with 4 Na, 2 Ra and 1 U. Through its 2 O and 4 S, U shares edges with 4 Na and 6 Ra, and corners with 2 Na and 2 Ra.", "The formation energy is relative to bcc Na, bcc Ra, α-U, O₂ molecules and orthorhombic S₈.", "The relaxed crystal is itself among the listed phases, one built by analogy with a form of Na₂Ba₂UO₂S₄.", "No moments survive from a start with parallel spins.", "The band gap is indirect, from the zone-boundary point k = (0, 0.5, 0) to the zone-boundary point k = (0, 0.5, 0.5). The least direct gap lies at the zone-boundary point k = (0, 0.5, 0). Here k is in the reciprocal axes of the conventional cell."]}, "run_times": {"relaxation_and_ground_state": ["r²SCAN single point, 2 runs (11 atoms): 12 s (3×3×3 k-mesh) and 80 s (36 k-points, spin-polarised) on 4 vCPUs (Intel Xeon).", "r²SCAN single point (11 atoms, 150 k-points): 11 s on 16 vCPUs (Intel Xeon).", "r²SCAN relaxation (11 atoms, 36 k-points, 10 steps): 33 s on 16 vCPUs (AMD EPYC).", "r²SCAN single point with band energies (11 atoms, 36 k-points, bands at 156 k-points): 13 s on 16 vCPUs (Intel Xeon).", "r²SCAN single point with band energies (11 atoms, 36 k-points, bands at 44 k-points): 27 s on 4 vCPUs (Intel Xeon).", "r²SCAN+SOC single point with band energies (11 atoms, 3×3×3 k-mesh, bands at 14 k-points): 34 s on 16 vCPUs (Intel Xeon).", "Together these used 32 vCPU-minutes."]}}